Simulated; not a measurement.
{"formula": "LiZnF3", "space_group": "R3c", "property": "effective masses", "method": {"name": "r²SCAN without spin–orbit coupling or phonons, as the bare bands' conductivity masses, averaged over each edge's carriers at 300 K", "program": "The DFT code and BoltzTraP2 26.3.1", "known_error": "In our tests against HSE06 with spin–orbit coupling, r²SCAN's mean masses were 8% off for the electrons of 12 semiconductors and 13% off for the holes of nine, which were mostly too light."}, "notes": ["A carrier's mass is the harmonic mean over directions.", "The distance to the next band is the least at one k-point, among the states within 0.1 eV of the edge.", "The remaining notes are on the crystal's structure and ground state.", "The gap of a halide in r²SCAN is typically 25 to 35% too narrow, by our tests."], "values": {"electron_mass_mₑ": 0.56, "electron_masses_by_direction_mₑ": {"in the ab plane": 0.57, "along c": 0.54}, "electron_density_of_states_mass_mₑ": 0.55, "effective_density_of_conduction_states_at_300_K_per_cm3": 1e+19, "conduction_bottom_at": "Γ", "distance_to_the_next_conduction_band_eV": 4.6, "hole_mass_mₑ": 3.0, "hole_masses_by_direction_mₑ": {"in the ab plane": 3.4, "along c": 2.4}, "hole_density_of_states_mass_mₑ": 14, "effective_density_of_valence_states_at_300_K_per_cm3": 1.4e+21, "valence_top_at": "Γ", "distance_to_the_next_valence_band_eV": 0.0}, "structure": {"cell": {"a": 5.065, "c": 13.77}, "sites": [["Li", "6a", 0, 0, 0], ["Zn", "6a", 0, 0, 0.2069], ["F", "18b", 0.0021, 0.3092, 0.1071]], "relaxed_in": "r²SCAN", "starting_structure": "a calculated one, made by putting other elements into a structure from the Materials Project or the Crystallography Open Database and relaxing it with the learned potential PET-OMat"}, "ground_state": {"method": "r²SCAN", "program": "dft", "energy_above_hull_meV_per_atom": 6, "magnetic_order": "none"}, "notes_on_the_results": {"notes": ["Two bands meet at the valence top, to within 5 meV."]}, "run_times": {"this_property": ["r²SCAN single point with band energies, 3 runs (10 atoms, 108 k-points): from 10 s (bands at 1 k-point) to 21 s (bands at 159 k-points) on 4 vCPUs (Intel Xeon), summing to 43 s.", "r²SCAN single point with band energies, 3 runs (10 atoms, 108 k-points): from 6 s to 20 s (both of those: bands at 320 k-points) on 16 vCPUs, summing to 35 s.", "BoltzTraP2, band interpolation and Boltzmann transport (10 atoms, 3 bands, 478 irreducible k-points): 11 s on 4 vCPUs (AMD EPYC).", "Together these used 13 vCPU-minutes."]}}